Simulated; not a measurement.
{"formula": "Ca2Pt4ZnSb3", "space_group": "P-4m2", "property": "Mössbauer parameters", "of": {"nucleus": "121Sb"}, "method": {"name": "r²SCAN", "program": "dft", "known_error": "In our tests its isomer shifts missed 16 measured ones by 0.5 mm/s on average, and its quadrupole couplings missed 83 measured ones of various elements, three of them Sb's, by 10% in the median."}, "notes": ["The parameters are for atoms at rest. Velocities are for the γ ray of 37.13 keV. The coupling is eQVzz, for the ground level's tabulated quadrupole moment Q of −543 mb (Stone, IAEA, INDC(NDS)-0833, 2021). A site's number counts its element's sites in the structure's order.", "The isomer shift is against InSb, from the density at the nucleus by a straight line that is fitted to the measured shifts of 16 sites. In our tests that line put InSb itself at +0.47 mm/s, and not at zero. How well it ranks similar crystals hasn't been tested.", "Spin–orbit coupling is left out, which can move the gradients at and beside Pt and Sb. In our tests it moved some heavy elements' by next to nothing, and Bi's in Bi₂Se₃ by over half."], "caution": "Some of these results are doubtful; see the notes after them.", "structure": {"cell": {"a": 4.508, "c": 10.578}, "sites": [["Ca", "2g", 0, 0.5, 0.2473], ["Pt", "1a", 0, 0, 0], ["Pt", "1b", 0.5, 0.5, 0], ["Pt", "2g", 0, 0.5, 0.6236], ["Zn", "1c", 0.5, 0.5, 0.5], ["Sb", "1d", 0, 0, 0.5], ["Sb", "2g", 0, 0.5, 0.8666]], "relaxed_in": "r²SCAN", "starting_structure": "a calculated one from the Alexandria database"}, "values": {"sites": {"Sb1": {"isomer_shift_mm_per_s": 1.99, "quadrupole_coupling_mm_per_s": 1.33, "Vzz_1e21_V_per_m2": -3.02, "asymmetry": 0, "Vzz_axis": "along c"}, "Sb2": {"isomer_shift_mm_per_s": 1.95, "quadrupole_coupling_mm_per_s": 0.4, "Vzz_1e21_V_per_m2": -0.9, "asymmetry": 0.49, "Vzz_axis": "along c (towards a neighbouring Pt)"}}, "mean_isomer_shift_mm_per_s": 1.96}, "ground_state": {"method": "r²SCAN", "program": "dft", "energy_above_hull_meV_per_atom": 77, "magnetic_order": "none"}, "notes_on_the_results": {"notes": ["At Sb2, a coarser mesh of k-points changes the quadrupole coupling by 0.03 mm/s.", "By Löwdin's projections, Sb1's valence shell holds 1.60 s and 3.77 p electrons, of which the p orbital along the axis of Vzz holds 1.24 electrons, and the two across it 1.26 each on average; Sb2's valence shell holds 1.58 s and 3.58 p electrons, of which the p orbital along the axis of Vzz holds 1.15 electrons, and the two across it 1.21 each on average. These counts move charge from anions to cations, so they compare only between sites with like neighbours, and to about 0.03 electron. In our tests an imbalance of under 0.2 electron followed the gradient poorly. In a few test crystals an s electron was worth about −19 mm/s of shift, and a p electron +1."]}, "run_times": {"this_property": ["r²SCAN single point with electric field gradients (10 atoms, 1,960 k-points): 19 s on 16 vCPUs (AMD EPYC).", "r²SCAN single point with electric field gradients (10 atoms, 864 k-points): 67 s on 4 vCPUs (Intel Xeon).", "r²SCAN single point (10 atoms, 384 k-points): 56 s on 4 vCPUs (Intel Xeon).", "Together these used 13 vCPU-minutes."]}}